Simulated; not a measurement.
{"formula": "FrYTe2", "space_group": "R-3m", "property": "band gap under pressure", "method": {"name": "r²SCAN+rVV10, from cells of slightly less and more volume with the shape and atoms relaxed, at 0 K", "program": "dft", "known_error": "In our tests of r²SCAN on nine mostly stiff crystals without moments, the gap's dE/d ln V was on average 1.0 eV from the measured one and its dE/dP 7 meV per GPa, though a soft crystal's error per GPa can be many times that."}, "notes": ["The slopes leave out spin–orbit coupling, which can change them.", "The remaining notes are on the crystal's structure and ground state.", "Nearly all the compounds of Fr from which the hull is built are copies of like elements' compounds, so a missing competing phase is likelier than usual.", "The gap in r²SCAN+rVV10 is typically 20 to 30% too narrow, by our tests.", "With spin–orbit coupling a gap in r²SCAN+rVV10 is usually too narrow, so it needn't be nearer the real one than the gap without."], "caution": "Some of these results are doubtful; see the notes after them.", "structure": {"cell": {"a": 4.51, "c": 27.083}, "sites": [["Fr", "3a", 0, 0, 0], ["Y", "3b", 0, 0, 0.5], ["Te", "6c", 0, 0, 0.2292]], "relaxed_in": "r²SCAN+rVV10", "starting_structure": "a guess, made by putting other elements into another crystal's structure, with its cell estimated from like compounds, by learned potentials and a fit to DFT's volumes"}, "values": {"gap_slope_with_pressure_meV_per_GPa": -89.2, "gap_slope_with_log_volume_eV": 2.75, "least_direct_gap_slope_with_log_volume_eV": 0.8, "hydrostatic_bulk_modulus_GPa": 30.8}, "ground_state": {"method": "r²SCAN+rVV10", "program": "dft", "energy_above_hull_meV_per_atom": 0, "band_gap_eV": 1.56, "band_gap_with_spin_orbit_eV": 1.28, "magnetic_order": "none"}, "notes_on_the_results": {"notes": ["With 2% less and more volume (steps of 0.02 in ln V), and the shape and atoms relaxed, the pressure changes by +0.64 and −0.59 GPa, which is a bulk modulus of 30.8 GPa. Each 1% of volume changes a by 0.37% and c by 0.25%.", "The r²SCAN+rVV10 gap changes by −56 meV when squeezed and by +54 meV when stretched, so dE/d ln V is 2.75 eV and dE/dP is −89.2 meV per GPa.", "The least direct gap changes by −18 meV when squeezed and by +14 meV when stretched, so its dE/d ln V is 0.80 eV and its dE/dP is −25.8 meV per GPa.", "A slope of under 1 eV in the volume is within the method's error, so even its sign is unsure."]}, "run_times": {"this_property": ["r²SCAN+rVV10 relaxation in a fixed cell, 5 runs (4 atoms, 256 k-points): from 14 s (1 step) to 29 s (3 steps) on 4 vCPUs (AMD EPYC), summing to 1.8 min.", "r²SCAN+rVV10 single point with band energies, 3 runs (4 atoms, 50 k-points, bands at 39 k-points): 8 to 9 s each on 4 vCPUs (AMD EPYC), summing to 25 s.", "Together these used 8.9 vCPU-minutes."]}}